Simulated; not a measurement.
{"formula": "TlMnAsI6", "space_group": "P312", "property": "relaxed structure and formation energy", "method": {"name": "r²SCAN+U+rVV10 (U = 1.7 eV on Mn)", "program": "our DFT code", "known_error": "On oxides and halides with a U in our tests, it missed measured formation enthalpies by 0.03 eV per atom and volumes by 2% on average. Its competing phases and elements may have used any of our builds. Put on one zero, their energies agreed within 0.13 meV per atom in nine of ten, but about one magnetic run in fifty ended in another state."}, "notes": ["A learned potential took the relaxation's first steps, and DFT finished it. No distortion of lower symmetry was looked for, except any that an order of spins or orbitals brings, so the crystal may be unstable against one.", "The values with spin–orbit coupling rest on a further run, with no atom moved and the spins started along c. All the others leave it out. In our tests on six compounds, our DFT code and VASP differed by 0.01 eV per atom on average in the coupling's effect on the formation energy.", "The hull is built from a list of measured and predicted phases of these elements, in the same method. Most of those were relaxed by a learned potential and then loosely by DFT, which in a few left the potential's cell as it was.", "The energies of the metals with a U, and of O₂, F₂ and Cl₂, each have a shift that is fitted to measured formation enthalpies.", "Our list of phases has no other structure of this formula, so none was compared.", "Its gap is called direct or indirect in the zone of the magnetic cell, which is twice as large as the crystal's primitive cell and folds its bands.", "In our tests on five chlorides and bromides, the gap in r²SCAN with a U was up to 1.5 eV too narrow.", "With spin–orbit coupling a gap in r²SCAN+U+rVV10 is usually too narrow, so it needn't be nearer the real one than the gap without.", "r²SCAN+U+rVV10 can choose the wrong magnetic order, or give one to a crystal that really has none."], "caution": "Some of these results are doubtful; see the notes after them.", "values": {"formation_energy_eV_per_atom": -0.488, "energy_above_hull_meV_per_atom": 47, "band_gap_eV": 1.91, "gap_is_direct": false, "least_direct_gap_eV": 1.97, "density_g_per_cm3": 5.16, "volume_Å3_per_atom": 39.17, "magnetic_order": "antiferromagnetic", "kind_of_order_is_decided_in_this_method": true, "net_moment_μB_per_formula_unit": 0.0, "formation_energy_with_spin_orbit_eV_per_atom": -0.46, "band_gap_with_spin_orbit_eV": 1.68, "dimensions_of_bonding": 3, "is_polar": false, "nearest_neighbours_Å": {"As–I": 2.87, "Mn–I": 2.9, "Tl–I": 3.4}, "neighbours": {"Tl": "6 I at 3.40 Å [TlI₆ octahedron]", "Mn": "6 I at 2.90 Å [MnI₆ octahedron, angles 84 to 97°]", "As": "6 I at 2.87 Å [AsI₆ octahedron, angles 85 to 97°]", "I": "1 As at 2.87 Å, 1 Mn at 2.90 Å (As–I–Mn 96°) and 1 Tl at 3.40 Å"}, "lowest_mixture_of_other_formulas": [{"formula": "Tl3As2I9", "space_group": "P2_1/c", "share_of_atoms": 0.518, "formation_energy_eV_per_atom": -0.431, "structure_is_by_analogy": true}, {"formula": "MnI2", "space_group": "P-3m1", "share_of_atoms": 0.333, "formation_energy_eV_per_atom": -0.848, "structure_is_from": "the Materials Project"}, {"formula": "AsI3", "space_group": "R-3", "share_of_atoms": 0.148, "formation_energy_eV_per_atom": -0.198, "structure_is_from": "the Materials Project"}], "energy_above_that_mixture_meV_per_atom": 47}, "structure": {"cell": {"a": 7.412, "c": 7.409}, "sites": [["Tl", "1a", 0, 0, 0], ["Mn", "1d", "1/3", "2/3", 0.5], ["As", "1f", "2/3", "1/3", 0.5], ["I", "6l", -0.003, 0.366, 0.7255]], "relaxed_in": "r²SCAN+U+rVV10 (U = 1.7 eV on Mn)", "before_relaxation": {"source": "a calculated one from the Alexandria database", "space_group": "P312", "cell": {"a": 7.485, "c": 7.722}, "sites": [["Tl", "1a", 0, 0, 0], ["Mn", "1d", "1/3", "2/3", 0.5], ["As", "1f", "2/3", "1/3", 0.5], ["I", "6l", 0.0001, 0.3691, 0.7152]]}}, "notes_on_the_results": {"notes": ["Through its 6 I, Tl shares corners with 6 Mn and 6 As. Through its 6 I, Mn shares edges with 3 As, and corners with 6 Tl. Through its 6 I, As shares edges with 3 Mn, and corners with 6 Tl.", "The formation energy is relative to hcp Tl, Mn's fitted energy, grey As and solid I₂.", "The spins lie 7.4 Å or more apart and hardly couple, so they would be paramagnetic at all but the lowest temperatures.", "Occupations of the d shells' natural orbitals, out of 1 for each spin, with U = 1.7 eV on Mn: Mn, majority 1.00 × 5 and minority 0.11 × 2, 0.03 × 2, 0.02.", "Its band edges weren't searched for again with spin–orbit coupling, so its gap with that may be too wide."]}, "run_times": {"relaxation_and_ground_state": ["The learned potential PET-OMat, first guess at the structure, which DFT may not use (9 atoms): 8 s on 4 vCPUs (AMD EPYC).", "Our DFT code, r²SCAN+U+rVV10 single point, 6 runs (spin-polarised): from 20 s (9 atoms, 3×3×3 k-mesh) to 36 s (18 atoms, 12 k-points, light settings) on 4 vCPUs (Intel Xeon), summing to 2.7 min.", "Our DFT code, r²SCAN+U+rVV10 relaxation, 4 runs (spin-polarised): from 12 s (9 atoms, 3×3×3 k-mesh, 6 steps) to 41 s (18 atoms, 90 k-points, 2 steps) on 16 vCPUs, summing to 89 s.", "Our DFT code, r²SCAN+U+rVV10 single point with band energies, 4 runs (18 atoms, spin-polarised): from 30 s (8 k-points, bands at 16 k-points) to 2.6 min (90 k-points, bands at 48 k-points) on 16 vCPUs (Intel Xeon), summing to 6.0 min.", "Our DFT code, r²SCAN+U+rVV10+SOC single point with band energies (18 atoms, 8 k-points, bands at 16 k-points): 80 s on 16 vCPUs (AMD EPYC).", "Together these used 2.6 vCPU-hours."]}}